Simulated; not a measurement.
{"formula": "KAuO", "space_group": "I4/mmm", "property": "band gap", "method": {"name": "HSE06, without phonons or spin–orbit coupling, but for the values that name the coupling", "program": "dft", "known_error": "In our tests on 150 semiconductors to which it gave 1 to 4 eV, HSE06 missed the measured gap by 0.3 eV on average, and was up to about 1 eV too narrow in ionic ones."}, "notes": ["HSE06's band edges were sought on its k-mesh, at points where the ground state's bands lie at or near their edges, and where its own levels pointed to a narrower gap. So a place that symmetry doesn't fix is usually taken from those bands, and is only rough.", "The change that spin–orbit coupling makes to the gap is from HSE06 made self-consistent with it.", "In our tests on 16 gaps under 4 eV, HSE06 with the coupling was 0.2 eV narrower than measured on average, and it can be 1 eV narrower in an ionic crystal.", "Coordinates of k are in the reciprocal axes of the conventional cell."], "values": {"band_gap_eV": 2.77, "gap_type": "indirect", "valence_top_at": "zone-boundary point k = (1, 0, 0)", "conduction_bottom_at": "near k = (0, 0, 0.47)", "least_direct_gap_eV": 3.03, "least_direct_gap_at": "near k = (0, 0, 0.47)", "band_gap_with_spin_orbit_eV": 2.62, "least_direct_gap_with_spin_orbit_eV": 2.71}, "structure": {"cell": {"a": 9.723, "c": 5.499}, "sites": [["K", "8i", 0.3121, 0, 0], ["Au", "8h", 0.3468, 0.3468, 0], ["O", "8j", 0.2047, 0.5, 0]], "relaxed_in": "r²SCAN", "starting_structure": "a calculated one, made by putting other elements into a structure from the Materials Project or the Crystallography Open Database and relaxing it with the learned potential PET-OMat"}, "ground_state": {"method": "r²SCAN", "program": "dft", "energy_above_hull_meV_per_atom": 0, "band_gap_eV": 1.83, "band_gap_with_spin_orbit_eV": 1.76, "magnetic_order": "none"}, "run_times": {"this_property": ["HSE06 single point with band energies, 2 runs (12 atoms): 15 s (45 k-points, bands at 6 k-points) and 17 s (3×3×3 k-mesh, bands at 3 k-points) on 16 vCPUs.", "HSE06+SOC single point with band energies (12 atoms, 3×3×3 k-mesh, bands at 3 k-points): 57 s on 32 vCPUs (AMD EPYC).", "Together these used 39 vCPU-minutes."]}}